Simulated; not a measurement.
{"formula": "SiC", "space_group": "P6_3mc", "property": "point defect", "of": {"defect": "Pb on C's site", "site": ["C", "2b", "1/3", "2/3", 0.4381]}, "method": {"name": "DD-RSH-CAM supercell at one k-point, with the atoms relaxed from where r²SCAN left them after a search in PBEsol, and corrected for its size, with r²SCAN's changes of energy in a larger supercell of 184 atoms", "program": "VASP 6.6.1, with our DFT code for the band gap and the permittivities, and pydefect 0.10.1 for the correction", "known_error": "This sort of defect wasn't checked systematically, but donors' levels deeper than 0.1 eV were 0.4 eV from measured ones on average, and anion vacancies' 0.2 eV; those tests had no larger supercell and no relaxation in the hybrid. This method failed a later check on impurities of many sorts, though it would have passed without the cases in Ge. It missed 6 of 24 measured levels, and we allowed at most a fifth. With each missed one put at a band edge, it was off by 19% of the gap on average, and a guess of mid-gap by 28%. That leaves out 82 more, which it hadn't settled or hadn't been run for. Of the 17 in hosts other than Ge it missed 3, and was off by 14%, against that guess's 25%."}, "notes": ["VASP then relaxed the perfect cell and eight of the defect's structures in DD-RSH-CAM, on the same lattice. The perfect cell's atoms hardly moved. The valence-band top is the perfect cell's highest level, moved by r²SCAN's step from its k-point to the true top, and the gap of 3.4 eV is DD-RSH-CAM's by our DFT code. DD-RSH-CAM's share of exact exchange falls from 100% at short range to 15% at long range, which is the inverse of the crystal's electronic permittivity, and is half way between at 0.3 Å.", "Spin–orbit coupling is left out, and could move a level in the 6p shell of Pb by half an eV or more, though hardly one in its 6s shell.", "An electron that might trap itself beside it wasn't sought. Only the nearest neighbours are listed, so longer bonds may be left out. An element's sites are numbered in the order in which the structure lists them.", "The remaining notes are on the crystal's structure and ground state.", "A crystal with this formula and space group has been made, but this one began from another, predicted structure, and needn't have the same arrangement of atoms.", "The gap in r²SCAN is typically 20 to 30% too narrow, by our tests."], "caution": "Some of these results are doubtful; see the notes after them.", "values": {"host_band_gap_eV": 3.36, "stable_charges": [3, 2, 1, 0], "transition_levels": [{"charges": "+3/+2", "above_valence_band_eV": 0.44, "below_conduction_band_eV": 2.92}, {"charges": "+2/+1", "above_valence_band_eV": 0.78, "below_conduction_band_eV": 2.57}, {"charges": "+1/0", "above_valence_band_eV": 1.26, "below_conduction_band_eV": 2.1}], "capture_of_a_carrier": {"charge_before": 1, "captures": "electron", "zero_phonon_line_eV": 2.1, "relaxation_energy_eV": 0.37, "mean_phonon_energy_meV": 82, "huang_rhys_factor": 4.5, "classical_barrier_to_nonradiative_capture_eV": 2.04, "emission_peak_if_radiative_eV": 1.73, "emission_width_at_300_K_eV": 0.43}}, "structure": {"cell": {"a": 3.078, "c": 10.076}, "sites": [["Si", "2a", 0, 0, 0], ["Si", "2b", "1/3", "2/3", 0.2501], ["C", "2a", 0, 0, 0.1874], ["C", "2b", "1/3", "2/3", 0.4381]], "relaxed_in": "r²SCAN", "starting_structure": "a calculated one from the Alexandria database"}, "ground_state": {"method": "r²SCAN", "program": "our DFT code", "energy_above_hull_meV_per_atom": 0, "magnetic_order": "none"}, "notes_on_the_results": {"notes": ["Charges from +4 to −2 were calculated, in a supercell of 96 atoms whose images lie 10.1 Å apart. There, at one mean-value k-point, away from Γ, VASP relaxed 61 defect structures with PBEsol, and then, with r²SCAN, the best at each charge that the defect held. A relaxation stops, often at its first step in the second functional, once it is predicted to gain under 4 meV more in the first or 8 meV in the second, and that gain is counted. One that runs out of steps may have up to 50 meV left. The size correction (after Kumagai and Oba) uses a static permittivity of 9.8 to 10.4 by axis. Each of two sites of C had its own search through the charges. The numbers here are for the site C2, on which the defect costs least in r²SCAN, to within 0.1 eV, in mid-gap.", "With r²SCAN, VASP also relaxed the states that are stable or nearly so in a larger supercell, of 184 atoms whose images lie 13.0 Å apart, and corrected them likewise. That changed their energies by −0.20 eV at +4, −0.13 eV at +3, +0.01 eV at +2, −0.02 eV at +1, −0.09 eV at 0 and −0.02 eV at −1. DD-RSH-CAM wasn't run in that cell, and its energies at those charges are given the same changes. A still larger cell might move a level by up to as much again, either way.", "As the Fermi level rises through the gap, the defect's charge goes from +3 to +2, then +1, then 0. (+3/+2) lies 0.44 eV above the valence-band top and 2.92 eV below the conduction-band bottom. (+2/+1) lies 0.78 eV above the valence-band top and 2.57 eV below the conduction-band bottom. (+1/0) lies 1.26 eV above the valence-band top and 2.10 eV below the conduction-band bottom. No negative state was found to be stable in the gap (though the crossing (0/−1) lies only 0.13 eV inside the conduction band).", "Counting from the valence-band top, the study from r²SCAN's energies, in HSE06's gap of 3.1 eV, has (+3/+2) at 0.45 eV; (+2/+1) at 0.76 eV; (+1/0) at 1.28 eV. That puts (+3/+2) 2.70 eV, (+2/+1) 2.39 eV and (+1/0) 1.86 eV below HSE06's conduction-band bottom.", "At a charge of 0, it has 4 Si at 2.31 to 2.33 Å, where C had 4 Si at 1.89 Å. At a charge of +1, with one unpaired electron and 35% of the atoms' spin on one Pb, it has 4 Si at 2.33 to 2.37 Å, where C had 4 Si at 1.89 Å. At a charge of +2, it has 4 Si at 2.34 to 2.45 Å, where C had 4 Si at 1.89 Å. At a charge of +3, with one unpaired electron and 38% of the atoms' spin on one Pb, it has 4 Si at 2.32 to 2.48 Å, where C had 4 Si at 1.89 Å.", "The defect's own relaxation in DD-RSH-CAM gained 0.02 eV at +4, 0.02 eV at +3, 0.02 eV at +2, 0.01 eV at +1, 0.00 eV at 0, 0.01 eV at −1 and 0.01 eV at −2.", "At a charge of +1 the defect can capture an electron from the conduction-band bottom, which frees 2.10 eV. The atoms then move, by 1.0 amu^½ Å in mass-weighted distance, and give 0.37 eV to phonons, so the emission peaks at 1.73 eV. Of that relaxation, 0.09 eV is the correction for the cell's size, mostly for the ions' polarisation beyond it. The motion and its forces are only those within the cell. By the forces that set off that motion, the phonons' mean energy is 82 meV, and so the Huang–Rhys factor is 4.5. That makes the band 0.41 eV wide at half its height in the cold, and 0.43 eV at 300 K. The two states' parabolas cross 2.0 eV up, which is the classical barrier to capture without light. Any error in DD-RSH-CAM's gap passes into these energies. Stiff modes rule the phonons' mean energy, so the Huang–Rhys factor is a lower bound. This hybrid's light wasn't checked against measurement.", "The levels on the other site are only for information, and are from r²SCAN's energies in the first supercell, counted from HSE06's valence-band top. On C1 it costs 0.11 eV more in mid-gap, and has (+4/+3) at 0.14 eV; (+3/+2) at 0.50 eV; (+2/+1) at 0.89 eV; (+1/0) at 1.35 eV.", "In r²SCAN another spin lay about as low at a charge of +3 and +2. The hybrid wasn't run with that spin, so such a charge may be more stable than it seems here.", "The functionals r²SCAN, HSE06 and DD-RSH-CAM agree that this defect can turn positive (a donor level), and that it is stable at a charge of +3, +2, +1 and 0. A level counts here however deep it is, and needn't dope the crystal. Of the levels that can be compared, (+1/0) differs most: r²SCAN, HSE06 and DD-RSH-CAM put it 41%, 35% and 38% of the way up their gaps, and differ by 6% of the gap. These results aren't independent: each hybrid starts from r²SCAN's structures and spins and tries no other charge, and r²SCAN takes HSE06's band edges.", "Across a series of dopants on C's site in this crystal, r²SCAN, HSE06 and DD-RSH-CAM mostly agree on the trend of the levels that all three give as values. Among 26 dopants, 612 pairs of those levels have the same charges and lie at least 5% of the gap apart in some functional, and all three put 551 of these pairs in the same order. That leaves out any level that one of them doesn't settle, on which they may agree less. On whether a dopant can turn positive, negative, both or neither anywhere in the gap, they agree for 20 of the 24 whose stable charges all three give."]}, "run_times": {"this_property": ["Our DFT code, r²SCAN DFPT permittivity and Born charges with their ground state (8 atoms, 192 k-points, further k-points of its own for the field's response): 10 s on 4 vCPUs (AMD EPYC).", "Our DFT code, RPA@r²SCAN dielectric matrix at one q-point with its ground state (8 atoms, 9 k-points, 742 empty bands, 150 eV screening cutoff): 9 s on 4 vCPUs (AMD EPYC).", "Our DFT code, DD-RSH-CAM single point (8 atoms, 192 k-points): 10 s on 16 vCPUs (AMD EPYC).", "Our DFT code, DD-RSH-CAM's screened stand-in single point with band energies (8 atoms, 192 k-points, bands at 2 k-points): 21 s on 16 vCPUs (AMD EPYC).", "Our DFT code, r²SCAN single point (8 atoms, 192 k-points): 10 s on 4 vCPUs (Intel Xeon).", "Our DFT code, HSE06 single point with band energies (8 atoms, 192 k-points, bands at 2 k-points): 10 s on 16 vCPUs (Intel Xeon).", "Our DFT code, r²SCAN single point with band energies (8 atoms, 300 k-points, bands at 4 k-points): 7 s on 4 vCPUs (Intel Xeon).", "Our DFT code, r²SCAN DFPT Γ-point phonons, permittivity and Born charges with their ground state (8 atoms, 192 k-points, further k-points of its own for the field's response): 13 s on 16 vCPUs (Intel Xeon).", "pydefect, finite-size charge corrections, 95 runs: 2 to 5 s each on 4 vCPUs, summing to 3.6 min.", "Its runs, timed or not, include those on the perfect crystal, and the semilocal search for the defect's structures."]}}